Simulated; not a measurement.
{"series": "Cu adatoms on Ir(111), with a quarter monolayer of an adsorbate", "what_changes": "the adsorbate", "about": "These values are gathered from the members' own records, and the series may have further members that aren't given here. A pair of members is compared in the methods that have both. The methods disagree on it if two put it in opposite orders, each by more than any stated margin, and it's otherwise too close to tell if one is within that margin. Signs are counted likewise. A percentage is null where the mean size is within the margin. Agreement between methods doesn't show that they're right.", "quantities": [{"quantity": "barrier for hopping, in the easiest direction, in eV", "methods_and_checks": [{"for": ["none"], "about": "Plane-wave PAW in the DFT code. Sites and paths were searched on a learned potential that was corrected to each member's first method, and were converged in every semilocal one, while any hybrid's values are single points. A barrier for hopping is the highest saddle on the lowest route that was found from the adatom's lowest site to a copy of it, less that site's energy. On flat faces, mostly of metals, r²SCAN+rVV10's barriers have a median error of 26% against 87 measurements, which misses our mark of 20%."}, {"for": ["C", "N", "O", "S"], "about": "Plane-wave PAW in the DFT code. Sites and paths were searched on a learned potential that was corrected to each member's first method, and were converged in every semilocal one, while any hybrid's values are single points. A barrier for hopping is the highest saddle on the lowest route that was found from the adatom's lowest site to a copy of it, less that site's energy. On flat faces, mostly of metals, r²SCAN+rVV10's barriers have a median error of 26% against 87 measurements, which misses our mark of 20%. No strained, capped, alloyed or partly covered metal was among them."}], "members": [{"member": "none", "r²SCAN+rVV10": 0.164, "PBEsol": 0.16, "RPBE": 0.135}, {"member": "C", "note": "In r²SCAN+rVV10, PBEsol and RPBE its slab has a lower, reconstructed top layer, from which any adsorption energy counts.", "r²SCAN+rVV10": 0.82, "PBEsol": 0.842, "RPBE": 0.761}, {"member": "N", "note": "Its own record lists a doubt. In r²SCAN+rVV10, PBEsol and RPBE its slab has a lower, reconstructed top layer, from which any adsorption energy counts.", "r²SCAN+rVV10": 0.775, "PBEsol": 0.8, "RPBE": 0.709}, {"member": "O", "r²SCAN+rVV10": 0.304, "PBEsol": 0.331, "RPBE": 0.354}, {"member": "S", "r²SCAN+rVV10": 0.304, "PBEsol": 0.287, "RPBE": 0.268}], "agreement": {"margin": 0.02, "all methods": {"on_each_member's_sign": {"agree": 5, "disagree": 0}, "on_each_pair's_order": {"agree": 9, "disagree": 0, "too_close_to_tell": 1}}, "PBEsol against r²SCAN+rVV10": {"on_each_member's_sign": {"agree": 5, "disagree": 0}, "on_each_pair's_order": {"agree": 9, "disagree": 0, "too_close_to_tell": 1}, "mean_difference": 0.0106, "mean_absolute_difference_as_percent_of_the_mean_size": 4.0, "mean_absolute_difference_in_changes_between_members_as_percent_of_their_mean_size": 6.6}, "RPBE against r²SCAN+rVV10": {"on_each_member's_sign": {"agree": 5, "disagree": 0}, "on_each_pair's_order": {"agree": 9, "disagree": 0, "too_close_to_tell": 1}, "mean_difference": -0.028, "mean_absolute_difference_as_percent_of_the_mean_size": 10.1, "mean_absolute_difference_in_changes_between_members_as_percent_of_their_mean_size": 14.7}}}, {"quantity": "adsorption energy, in eV", "methods_and_checks": ["Plane-wave PAW in the DFT code. Sites and paths were searched on a learned potential that was corrected to each member's first method, and were converged in every semilocal one, while any hybrid's values are single points. An adsorption energy is from the clean slab and the free atom, and is negative where the atom binds. Against 26 measured adsorption energies of metal atoms, nearly all on metals, r²SCAN+rVV10's median error is 26% (0.53 eV; always guessing the measured median gives 15%), and it binds too strongly in 21. That misses our mark of 10%."], "members": [{"member": "none", "r²SCAN+rVV10": -3.656, "PBEsol": -3.586, "RPBE": -2.747}, {"member": "C", "note": "In r²SCAN+rVV10, PBEsol and RPBE its slab has a lower, reconstructed top layer, from which any adsorption energy counts.", "r²SCAN+rVV10": -3.654, "PBEsol": -3.6, "RPBE": -2.68}, {"member": "N", "note": "Its own record lists a doubt. In r²SCAN+rVV10, PBEsol and RPBE its slab has a lower, reconstructed top layer, from which any adsorption energy counts.", "r²SCAN+rVV10": -3.546, "PBEsol": -3.445, "RPBE": -2.642}, {"member": "O", "r²SCAN+rVV10": -3.266, "PBEsol": -3.194, "RPBE": -2.383}, {"member": "S", "r²SCAN+rVV10": -3.32, "PBEsol": -3.232, "RPBE": -2.33}, {"member": "Cl", "note": "Its own record lists a doubt, and the adatom is only metastable on the surface.", "PBEsol": -4.038, "r²SCAN+rVV10": -4.238, "RPBE": -3.384}, {"member": "I", "note": "Its own record lists a doubt, and the adatom is only metastable on the surface.", "r²SCAN+rVV10": -3.76, "PBEsol": -3.595, "RPBE": -2.799}], "agreement": {"margin": 0.02, "all methods": {"on_each_member's_sign": {"agree": 7, "disagree": 0}, "on_each_pair's_order": {"agree": 17, "disagree": 1, "too_close_to_tell": 3}}, "PBEsol against r²SCAN+rVV10": {"on_each_member's_sign": {"agree": 7, "disagree": 0}, "on_each_pair's_order": {"agree": 18, "disagree": 0, "too_close_to_tell": 3}, "mean_difference": 0.107, "mean_absolute_difference_as_percent_of_the_mean_size": 2.9, "mean_absolute_difference_in_changes_between_members_as_percent_of_their_mean_size": 16.8}, "RPBE against r²SCAN+rVV10": {"on_each_member's_sign": {"agree": 7, "disagree": 0}, "on_each_pair's_order": {"agree": 19, "disagree": 1, "too_close_to_tell": 1}, "mean_difference": 0.925, "mean_absolute_difference_as_percent_of_the_mean_size": 25.5, "mean_absolute_difference_in_changes_between_members_as_percent_of_their_mean_size": 16.6}}}]}